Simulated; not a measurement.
{"formula": "ScTiSnN", "space_group": "P6_3mc", "property": "Mössbauer parameters", "of": {"nucleus": "119Sn"}, "method": {"name": "r²SCAN", "program": "dft", "known_error": "In our tests its isomer shifts missed 27 measured ones by 0.12 mm/s on average, and its splittings were typically a quarter off, and too large for tin(II)."}, "notes": ["The parameters are for atoms at rest. Velocities are for the γ ray of 23.87 keV. The splitting has the sign of eQVzz, for the excited level's tabulated quadrupole moment Q of −132 mb (Stone, IAEA, INDC(NDS)-0833, 2021).", "The isomer shift is against CaSnO₃ or SnO₂, from the density at the nucleus by a straight line that is fitted to the measured shifts of 27 sites. How well it ranks similar crystals hasn't been tested.", "Spin–orbit coupling is left out, which can move the gradients at and beside Sn. In our tests it moved some heavy elements' by next to nothing, and Bi's in Bi₂Se₃ by over half."], "values": {"sites": {"Sn": {"isomer_shift_mm_per_s": 2.06, "quadrupole_splitting_mm_per_s": 2.46, "Vzz_1e21_V_per_m2": -29.7, "asymmetry": 0, "Vzz_axis": "along c"}}}, "structure": {"cell": {"a": 3.198, "c": 14.028}, "sites": [["Sc", "2b", "1/3", "2/3", 0], ["Ti", "2b", "1/3", "2/3", 0.3379], ["Sn", "2b", "1/3", "2/3", 0.6752], ["N", "2a", 0, 0, 0.4148]], "relaxed_in": "r²SCAN", "starting_structure": "a calculated one from the Open Quantum Materials Database"}, "ground_state": {"method": "r²SCAN", "program": "dft", "energy_above_hull_meV_per_atom": 51, "magnetic_order": "none"}, "notes_on_the_results": {"notes": ["By Löwdin's projections, Sn's valence shell holds 1.46 s and 2.95 p electrons, of which the p orbital along the axis of Vzz holds 1.28 electrons, and the two across it 0.84 each on average. These counts move charge from anions to cations, so they compare only between sites with like neighbours, and to about 0.03 electron. In our tests such counts followed large changes of a gradient, but not always those of about 10%. In a few test crystals an s electron was worth about +3.6 mm/s of shift, and a p electron −0.4."]}, "run_times": {"this_property": ["r²SCAN single point with electric field gradients (8 atoms, 4,056 k-points): 8 s on 16 vCPUs (AMD EPYC).", "r²SCAN single point with electric field gradients (8 atoms, 2,000 k-points): 47 s on 4 vCPUs (Intel Xeon).", "r²SCAN single point (8 atoms, 900 k-points): 40 s on 4 vCPUs (Intel Xeon).", "Together these used 7.9 vCPU-minutes."]}}